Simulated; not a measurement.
{"formula": "Ca3MgO4", "space_group": "Cmmm", "property": "point defect", "of": {"defect": "N on O's site", "site": ["O", "4h", 0.2641, 0, 0.5]}, "method": {"name": "r²SCAN supercell at one k-point, searched from several starting structures in PBEsol, relaxed in VASP, given its energies by single points in our DFT code, corrected for its size, and set against HSE06's band edges", "program": "VASP 6.6.1 for the supercells' structures, with our DFT code for their energies, our DFT code for the band edges and the permittivity, our DFT code for the search for higher spins, and pydefect 0.10.1 for the correction", "known_error": "Twenty-four acceptors' levels were 0.26 eV from measured ones on average, and mostly too deep; formation energies were 0.5 eV off for Schottky and Frenkel pairs, nearly all in halides, and a like calculation of neutral oxygen vacancies was 0.8 eV off. All those tests but the oxygen vacancies' had VASP's energies for the supercells, and not our DFT code's. For those energies the cells weren't relaxed again in our DFT code, which would usually change the energies only slightly. A capture's relaxation and emission peak are more sensitive to that."}, "notes": ["The remaining notes are on the crystal's structure and ground state.", "The gap in r²SCAN is typically 20 to 30% too narrow, by our tests."], "caution": "Some of these results are doubtful; see the notes after them.", "values": {"host_band_gap_eV": 5.61, "stable_charges": null, "transition_levels": [{"charges": "+3/+2", "above_valence_band_eV": null, "below_conduction_band_eV": null}, {"charges": "+2/0", "above_valence_band_eV": null, "below_conduction_band_eV": null}, {"charges": "0/-1", "above_valence_band_eV": 2.44, "below_conduction_band_eV": 3.18}], "formation_energy_with_fermi_level_at_valence_band_top_eV": {"+3": null, "+2": null, "+1": null, "0": 1.44, "-1": 3.87}, "formation_energy_with_fermi_level_in_mid_gap_eV": 1.07, "growth_for_these_energies": {"favours_the_defect": "most", "chemical_potentials_from_elements_at_0_K_eV": {"N": -1.03, "O": -5.1}, "in_equilibrium_with": ["the phases into which the crystal would decompose, in its place", "N₂ gas at 1000 K and 1 bar", "solid MgO from the Materials Project", "solid Mg₃N₂ from the Materials Project"]}, "unpaired_electrons": {"+3": null, "+2": null, "0": 1, "-1": 0}, "capture_of_a_carrier": {"charge_before": 0, "captures": "electron", "zero_phonon_line_eV": 3.18, "relaxation_energy_eV": null, "mean_phonon_energy_meV": null, "huang_rhys_factor": null, "classical_barrier_to_nonradiative_capture_eV": null, "emission_peak_if_radiative_eV": null, "emission_width_at_300_K_eV": null}}, "structure": {"cell": {"a": 6.602, "b": 9.329, "c": 3.302}, "sites": [["Ca", "2a", 0, 0, 0], ["Ca", "4f", 0.25, 0.25, 0.5], ["Mg", "2b", 0.5, 0, 0], ["O", "4h", 0.2641, 0, 0.5], ["O", "4i", 0, 0.2577, 0]], "relaxed_in": "r²SCAN", "starting_structure": "a calculated one from the Alexandria database"}, "ground_state": {"method": "r²SCAN", "program": "our DFT code", "energy_above_hull_meV_per_atom": 85, "magnetic_order": "none"}, "notes_on_the_results": {"notes": ["Charges from +3 to −1 were calculated, in a supercell of 72 atoms whose images lie 9.9 Å apart. There, at one mean-value k-point, away from Γ, VASP relaxed 23 defect structures with PBEsol, and then, with r²SCAN, the best at each charge that the defect held. A relaxation stops, often at its first step in the second functional, once it is predicted to gain under 4 meV more in the first or 8 meV in the second, and that gain is counted. One that runs out of steps may have up to 50 meV left. The size correction (after Kumagai and Oba) uses a static permittivity of 16.3 to 19.0 by axis. Of two sites it is on the one that is lowest at a charge of −1, by 0.29 eV in PBEsol. Its other charges were started only there, and on another site its levels may differ.", "Aligned by the mean electrostatic potential, HSE06's valence-band top lies 0.76 eV below r²SCAN's, and its conduction-band bottom 0.38 eV above r²SCAN's, whose gap is 4.47 eV with the supercell's settings. Unless it is said below, a deep level stays put while those edges move, so its depth changes by that edge's shift.", "The formation energies and levels are from single points in our DFT code with r²SCAN, at the same k-point, on the structures that VASP relaxed: the perfect cell's and the defect's at charges of +3, +2, +1, 0 and −1. The elements' energies are our DFT code's too, as the chemical potentials are. The structures, the spins, the orbitals that decide which states count and the relaxation that follows a capture are VASP's. So are r²SCAN's own gap and band edges above.", "A charge between +2 and 0 may be stable too.", "At a charge of −1, it has 2 Mg at 2.18 Å and 4 Ca at 2.34 Å, where O had 2 Mg at 2.27 Å and 4 Ca at 2.33 to 2.40 Å. At a charge of 0, with one unpaired electron and 79% of the atoms' spin on one N, it has 2 Mg at 2.25 Å and 4 Ca at 2.36 to 2.49 Å, where O had 2 Mg at 2.27 Å and 4 Ca at 2.33 to 2.40 Å. At a charge of +2, with one unpaired electron and 68% of the atoms' spin on one N, it has 1 O at 1.41 Å and 2 Mg at 2.12 Å, where O had 2 Mg at 2.27 Å and 4 Ca at 2.33 to 2.40 Å (of which 4 Ca are now 2.55 to 3.22 Å away), and lies 0.9 Å off the site, and one O atom has moved 0.8 Å towards the defect's site. At a charge of +3, with two unpaired electrons and 59% of the atoms' spin on one N, it has 1 O at 1.30 Å and 2 Mg at 2.16 Å, where O had 2 Mg at 2.27 Å and 4 Ca at 2.33 to 2.40 Å (of which 4 Ca are now 3.08 to 4.17 Å away), and lies 1.8 Å off the site.", "These energies put the crystal 85 meV per atom above its competing phases of other formulas, so it is taken as level with them, which narrows the chemical potentials' range or fixes them.", "Where a closed shell's last filled and first empty orbitals lay close in energy and were at least partly localised, our DFT code relaxed it in r²SCAN both without spin and as a triplet. For the charge of +3, where they lay 0.57 eV apart, the triplet was then relaxed in VASP too, and there it lies 0.46 eV lower than the closed shell, and so takes its place. No state with opposed spins and no net moment was sought.", "At a charge of 0 the defect can capture an electron from the conduction-band bottom, which frees 3.18 eV. The energy that the atoms then give to phonons is too sensitive to the small forces that were left on the initial structure, so it isn't given, and nor is what follows from it. Any error in HSE06's gap passes into these energies.", "N₂ and O₂ are taken as no richer than at 1000 K and 1 bar, and all else is at 0 K. With the Fermi level near enough to the valence-band top, or less than 1.74 eV below the conduction-band bottom, its energy is below zero, so it would form until it had pushed the Fermi level back. No growth is in equilibrium with so unstable a crystal. Its own atoms' chemical potentials are on average 0.08 eV higher than those that are used, and one element's may be many times that, which would shift the formation energies, but not the levels.", "No charge more positive than +3 was calculated, though it may reach one, so a level may be missing, and the formation energy too high. Each charge's spin was chosen at a k-point that splits degenerate levels, and in PBEsol unless another came close there or a triplet was run as above, so a higher one may be the true one. Only the nearest neighbours are listed, so longer bonds may be left out. HSE06 often makes so wide a gap too narrow, by a few tenths of an eV or, in the widest, by over 2 eV, so levels may lie further from one edge or both than is given, and one just inside the true gap may be missed. The edges' error also passes into the formation energies of charged states, and of those with a shallow or localised carrier.", "With two or more holes, this defect may have a lower structure than the search found, since the atoms around it can then bond or move in more ways than were tried. So the values that this is likeliest to change aren't given, and the others are for the structures that were found."]}, "run_times": {"this_property": ["Our DFT code, r²SCAN single point (8 atoms, 96 k-points): 4 s on 4 vCPUs (AMD EPYC).", "Our DFT code, HSE06 single point with band energies (8 atoms, 54 k-points, bands at 1 k-point): 13 s on 16 vCPUs (AMD EPYC).", "Our DFT code, r²SCAN single point with band energies (8 atoms, 225 k-points, bands at 4 k-points): 6 s on 4 vCPUs (AMD EPYC).", "Our DFT code, r²SCAN DFPT Γ-point phonons, permittivity and Born charges with their ground state (8 atoms, 96 k-points, further k-points of its own for the field's response): 14 s on 16 vCPUs (AMD EPYC).", "pydefect, finite-size charge corrections, 28 runs: 2 to 4 s each on 4 vCPUs, summing to 76 s.", "Our DFT code, r²SCAN relaxation of a supercell's atoms, to compare its spins, 2 runs (72 atoms, 1 k-point): 81 s (2 steps) and 4.7 min (spin-polarised, 3 steps) on 4 vCPUs (Intel Xeon).", "Our DFT code, r²SCAN single point, 6 runs (72 atoms, 1 k-point): from 35 s (charged cell) to 62 s (spin-polarised, charged cell) on 4 vCPUs (Intel Xeon), summing to 4.5 min.", "Its runs, timed or not, include those on the perfect crystal, and any on an element, but not those behind its hull of competing phases."]}}